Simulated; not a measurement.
{"formula": "SrPtSeO6", "space_group": "P312", "property": "refractive index and optical absorption", "method": {"name": "r²SCAN by independent particles, moved to HSE06's gap, without excitons, local fields, phonons or spin–orbit coupling", "program": "dft", "known_error": "In our tests on 54 crystals with direct gaps over 1.2 eV, it missed the refractive index measured below the gap by 3% on average, while Abbe numbers were about a quarter too high, and absorption near the edge was often only half the measured."}, "notes": ["If p, d or f levels of Pt form a band edge, spin–orbit coupling mixes them, which can brighten a weak or forbidden transition, though not one that parity forbids, and can shrink the spread between polarisations.", "If this gap lies between the filled and the empty d levels of Pt, excitations within that shell can absorb light far below it.", "The onsets share the error of HSE06's gap. We have no test on such crystals, and in our tests on nine compounds of Pd, Pt or Ir without moments, none an oxide, fluoride or chloride, HSE06 missed the measured gap by 0.3 eV on average, either way.", "Coordinates of k are in the reciprocal axes of the conventional cell.", "The remaining notes are on the crystal's structure and ground state.", "In our tests on compounds of Rh, Ir, Pd, Pt or Au with oxygen or a halogen, the gap in r²SCAN was typically 30 to 50% narrower than HSE06's, which may itself be too wide.", "With spin–orbit coupling a gap in r²SCAN is usually too narrow, so it needn't be nearer the real one than the gap without."], "caution": "Some of these results are doubtful; see the notes after them.", "values": {"refractive_index_at_long_wavelengths": 2.06, "electronic_permittivity": 4.25, "refractive_index_at_589_nm": 2.12, "refractive_index_at_589_nm_by_polarisation": {"across c": 2.2, "along c": 1.96}, "birefringence_at_long_wavelengths": 0.205, "birefringence_at_589_nm": 0.238, "abbe_number": 24, "onset_of_direct_absorption_at_1_per_μm_eV": 4.11, "onset_above_band_gap_eV": 0.07, "onset_of_direct_absorption_at_10_per_μm_eV": 4.41, "direct_absorption_at_589_nm_per_μm": 0, "efficiency_of_an_ideal_solar_cell_0.5_μm_thick_by_direct_absorption_percent": 0.0}, "structure": {"cell": {"a": 5.064, "c": 5.388}, "sites": [["Sr", "1a", 0, 0, 0], ["Pt", "1d", "1/3", "2/3", 0.5], ["Se", "1f", "2/3", "1/3", 0.5], ["O", "6l", 0.3828, 0.0269, 0.6921]], "relaxed_in": "r²SCAN", "starting_structure": "a calculated one from the Alexandria database"}, "ground_state": {"method": "r²SCAN", "program": "dft", "energy_above_hull_meV_per_atom": 94, "magnetic_order": "none"}, "notes_on_the_results": {"notes": ["Every transition is moved up by 1.32 eV, which makes the least direct gap 4.05 eV, as in HSE06. That is also its band gap, to within 0.02 eV.", "The transition across r²SCAN's least direct gap, at a point near k = (0.33, 0.33, 0.1), is weak: its Kane energy 2|p|²/m is 0.05 eV, as a mean over polarisations (0.00 across c and 0.15 along c). The first transition at that point whose mean Kane energy is 1 eV or more lies 1.78 eV higher.", "Some polarisation reaches 1 per μm at 4.05 eV, and at 4.18 eV all of them do, a spread of 0.12 eV. By axis, it is first reached at 4.18 eV across c and 4.05 eV along c.", "Up to 11 eV, the mean ε₂, smoothed, has peaks of 4.2 at 4.9 eV, 5.6 at 6.3 eV, 4.6 at 7.4 eV and 2.7 at 10.3 eV.", "Spin–orbit coupling, which is left out, narrows the least direct gap by 0.26 eV, and may move the onsets by as much."]}, "run_times": {"this_property": ["HSE06 single point with band energies (9 atoms, 81 k-points, bands at 5 k-points): 21 s on 16 vCPUs (AMD EPYC).", "r²SCAN single point with independent-particle optics, 2 runs (9 atoms, 150 k-points): 12 s (1 k-point for the optics, 25 empty bands) and 8.1 min (37 empty bands) on 4 vCPUs (AMD EPYC).", "Together these used 39 vCPU-minutes."]}}